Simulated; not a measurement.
{"formula": "Rh5Pt6Cu", "space_group": "Immm", "property": "plasma frequency and Fermi velocity", "method": {"name": "r²SCAN", "program": "The DFT code and BoltzTraP2 26.3.1", "known_error": "In our tests on 28 metals, its plasma frequencies missed the measured ones by 13% in the median and were mostly too high, most of all in the magnets Fe and FeSn, at 1.7 and 2.6 times the measured."}, "notes": ["The sums over the Fermi surface are at 300 K, without spin–orbit coupling. The plasma frequency is Drude's, unscreened. All electrons are taken to have one mean free path λ, which isn't calculated. Correlations that make electrons heavier are left out.", "These are the figures of the magnetic order that is given, and can change much with that order.", "The remaining notes are on the crystal's structure and ground state.", "The magnetic orders were compared without spin–orbit coupling, which is strong on Rh, and can change which is lowest.", "r²SCAN can give a metal moments that are too large, or that the real one lacks, and can choose the wrong order."], "caution": "Some of these results are doubtful; see the notes after them.", "values": {"plasma_frequency_eV": 4.61, "rms_fermi_velocity_1e5_m_per_s": 3.03, "resistivity_times_mean_free_path_1e-16_ohm_m2": 8.12, "lowest_plasma_frequency_eV": 4.29, "highest_plasma_frequency_eV": 4.92, "resistivity_times_mean_free_path_along_best_axis_1e-16_ohm_m2": 7.11, "resistivity_times_mean_free_path_along_worst_axis_1e-16_ohm_m2": 9.36, "spin_polarisation_of_current_percent": 8}, "structure": {"cell": {"a": 3.861, "b": 7.744, "c": 11.566}, "sites": [["Rh", "2a", 0, 0, 0], ["Rh", "4i", 0, 0, 0.3328], ["Rh", "4j", 0.5, 0, 0.166], ["Pt", "4h", 0, 0.2462, 0.5], ["Pt", "8l", 0, 0.2524, 0.1657], ["Cu", "2d", 0.5, 0, 0.5]], "relaxed_in": "r²SCAN", "starting_structure": "a calculated one from the Alexandria database"}, "ground_state": {"method": "r²SCAN", "program": "dft", "energy_above_hull_meV_per_atom": 23, "magnetic_order": "ferromagnetic"}, "notes_on_the_results": {"notes": ["The plasma frequency is 4.92 eV along a, 4.60 along b and 4.29 along c, with a root mean square of 4.61.", "The resistivity times λ is 7.11 × 10⁻¹⁶ Ω m² along a, 8.21 along b and 9.36 along c, with a harmonic mean of 8.12.", "The mean plasma frequency is 3.38 eV for the majority spin and 3.13 eV for the minority spin, which add in squares. In these sums the two spins have 0.64 and 0.64 states per eV and atom, with root-mean-square velocities of 3.13 and 2.91 × 10⁵ m/s. With one relaxation time, the current's spin polarisation is 8%, in favour of the majority spin.", "A check of the slopes at some points suggests that the interpolation makes the plasma frequency about 5% too low."]}, "run_times": {"this_property": ["r²SCAN single point with band energies, 53 runs (12 atoms, 640 k-points, spin-polarised): from 26 s to 3.0 min (both of those: bands at 373 k-points) on 16 vCPUs, summing to 59 min.", "BoltzTraP2, band interpolation and Boltzmann transport, 4 runs (12 atoms): from 8 s (24 bands, 76 irreducible k-points) to 20 s (25 bands, 1,319 irreducible k-points) on 4 vCPUs (AMD EPYC), summing to 48 s.", "BoltzTraP2, band interpolation and Boltzmann transport, 2 runs (12 atoms, 25 bands): 2.5 min (3,789 irreducible k-points) and 9.8 min (11,197 irreducible k-points) on 32 vCPUs (AMD EPYC).", "Together these used 22 vCPU-hours."]}}